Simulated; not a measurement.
{"formula": "Mo3Al", "space_group": "Pm-3n", "property": "orbital make-up of the electronic states", "method": {"name": "r²SCAN, with Löwdin's projections of the states", "program": "our DFT code", "known_error": "In our tests on 61 crystals, our DFT code and VASP agreed within 0.05 eV on a centre and 1 point on a share nine times in ten, but another choice of orbitals often changes a share by 10 to 60% of itself, and typically moves a centre by 0.1 eV, or by 0.3 for an early metal's d and 0.7 for a metal's p."}, "notes": ["Our DFT code projects the states on free atoms' orbitals, made orthogonal by Löwdin's method, and our own script averages over energy, so counts and shares are approximate.", "A shell's centre is the mean energy of the middle 80% of its filled states, over all its element's atoms, and its marks are the means around their 10% and 90% points. Its count includes its share of the bonds, so a formally empty shell has one too.", "Energies are from the Fermi level, and states are counted down to −17 eV. A shell may have gaps between its marks, so its centre is a mean and needn't be a level. Weight in a distant band can pull a mark far out, and the centre too.", "Densities of states are of both spins, and are converged to about 5%, except beside narrow peaks and in dips. Those at the Fermi level are averaged over about 0.1 eV, so beside a steep edge they take in its tail.", "The rest of the states lies in shells that aren't named, such as most elements' outer s, or in no orbital, as between the atoms. Most metals' empty p shells aren't projected on, so their neighbours' counts and shares take in part of that weight."], "structure": {"cell": {"a": 4.946}, "sites": [["Mo", "6c", 0.25, 0, 0.5], ["Al", "2a", 0, 0, 0]], "relaxed_in": "r²SCAN", "starting_structure": "a calculated one from the Materials Project"}, "values": {"filled_shells": {"Mo 4d": {"electrons_per_atom": 5.3, "centre_eV": -2.7, "lower_mark_eV": -4.8, "upper_mark_eV": -0.9}, "Al 3p": {"electrons_per_atom": 2.2, "centre_eV": -3.27, "lower_mark_eV": -5.2, "upper_mark_eV": -1.2}}, "states_at_the_fermi_level_per_eV_per_atom": 0.43, "mean_states_per_eV_per_atom_in_ranges_from_the_fermi_level": {"−1.5 to 0 eV": 0.79, "−0.3 to 0 eV": 0.35, "0 to 0.3 eV": 0.54, "0 to 1.5 eV": 0.57}, "shares_at_the_fermi_level_percent": {"Mo 4d": 86, "Al 3p": 8, "the rest": 5}, "states_at_the_fermi_level_per_eV_per_atom_of_its_element": {"Mo 4d": 0.5, "Al 3p": 0.15}}, "ground_state": {"method": "r²SCAN", "program": "our DFT code", "energy_above_hull_meV_per_atom": 0, "magnetic_order": "none"}, "notes_on_the_results": {"notes": ["Within 1.5 eV of the Fermi level the density of states, per eV and atom and averaged over about 0.1 eV, is highest (1.60) at −1.05 eV. It stays above half of that from −1.83 to −0.78 eV. Within 1.5 eV of the Fermi level it is lowest (0.24) at −0.55 eV."]}, "run_times": {"this_property": ["Our DFT code, r²SCAN single point with density of states (8 atoms, 7×7×7 k-mesh, 13×13×13 k-mesh for the density of states): 7 s on 4 vCPUs (AMD EPYC)."]}}